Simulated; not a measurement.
{"formula": "NiRu3As8", "space_group": "P2/m", "property": "optical response and colour of a metal", "method": {"name": "r²SCAN", "program": "dft", "known_error": "In our tests on 21 metals, its reflectance near 633 nm missed the measured one by 4 percentage points in the median, but by 19 to 28 in copper, TiN and AuAl₂, and in an earlier test by 38 in VN."}, "notes": ["The spectrum is that of independent particles, without local fields or spin–orbit coupling. The free electrons' damping isn't calculated, but taken as 0.1 eV. The transitions between bands are smeared by 0.1 eV, and their lifetimes, which would smooth peaks and dips, are left out.", "A reflectance is a flat surface's at normal incidence, and the colour is that of its mirror reflection in daylight. They and ε are means over polarisations. The film is free-standing and has that mean ε, and the sunlight is AM1.5G. The sphere is far smaller than the wavelength, and a value for a range is a mean over photon energy.", "The lowest plasmon is taken as the first energy at which ε₁ rises through zero with an ε₂ under 2, or under 5 if that zero is sharp. The strongest peak of energy loss can lie far higher. Over 8 eV ε₁ often grazes zero, so the plasmon can be many eV wide, and another zero could have counted. Its energy hasn't been tested against measurement."], "structure": {"cell": {"a": 5.366, "b": 3.047, "c": 12.258, "beta": 89.94}, "sites": [["Ni", "1a", 0, 0, 0], ["Ru", "1c", 0, 0, 0.5], ["Ru", "2n", 0.4977, 0.5, 0.2457], ["As", "2m", 0.1705, 0, 0.8194], ["As", "2m", 0.1727, 0, 0.3154], ["As", "2n", 0.318, 0.5, 0.063], ["As", "2n", 0.3282, 0.5, 0.5677]], "relaxed_in": "r²SCAN", "starting_structure": "a calculated one, made by putting other elements into a structure from the Materials Project or the Crystallography Open Database and relaxing it with the learned potential PET-OMat"}, "values": {"unscreened_plasma_energy_of_free_electrons_eV": 2.44, "least_unscreened_plasma_energy_over_polarisations_eV": 1.63, "polarisation_of_plasmon_and_onset": "in the direction in which the crystal conducts best", "lowest_plasmon_eV": 21.45, "interband_onset_eV": null, "reflectance_percent": {"450 nm": 47, "550 nm": 46, "633 nm": 45, "650 nm": 44}, "permittivity_at_633_nm": {"ε1": 19, "ε2": 13}, "interband_ε2": {"0.5 eV": 16, "0.75 eV": 12, "1 eV": 6.7, "1.25 eV": 7.7, "1.5 eV": 11, "2 eV": 13, "3 eV": 18, "5 eV": 14}, "colour_CIELAB": {"L*": 73, "a*": -1, "b*": -1, "C*": 1}, "sunlight_absorbed_by_an_opaque_piece_percent": 55, "daylight_through_a_10_nm_film_percent": 24, "width_of_hyperbolic_range_eV": 0.0, "absorption_of_a_small_sphere_in_water_um2_per_um3": {"400 to 700 nm": 6.1, "700 to 1350 nm": 2.8}, "mean_interband_ε2_from_800_to_2500_nm": 10}, "ground_state": {"method": "r²SCAN", "program": "dft", "energy_above_hull_meV_per_atom": 28, "magnetic_order": "none"}, "notes_on_the_results": {"notes": ["The free electrons' plasma energy is 2.44 eV (3.3 along b, 2.2 at 13° from a and 1.6 at 13° from c). The plasmon is given for light polarised in the direction in which the crystal conducts best. That polarisation's ε₁ first rises through zero at 0.87 eV, but with an ε₂ of 6.2 that is too damped to count as a plasmon. The lowest zero that is sharp, or has little loss, is the plasmon at 21.45 eV.", "Up to 8 eV, the mean ε₂ of the transitions between bands has a local peak of 26 at 3.6 eV. For light polarised in the direction in which the crystal conducts best, the ε₂ of the transitions between bands is already over 1 at 0.3 eV, the lowest energy that is looked at, so no onset is given. A clear window, in which it stays under 1 just above the plasmon, is looked for only where the plasmon lies under 5 eV.", "At 633 nm, depending on the polarisation, the reflectance runs from 41 to 47%, a contrast of 7 points by the unrounded values.", "Between 0.5 and 5 eV, a small sphere of it in water absorbs with its most prominent peak at 0.84 eV, where its cross-section for each volume is 6.3 μm² per μm³ and ε is −1.6 + 6.9i for the polarisation that absorbs most. By 5 eV that cross-section has risen further, to 37. The sphere's plasmon needs ε₁ near −3.5 and a small ε₂.", "From 0.33 eV to 0.86 eV, ε₁ is negative for one polarisation and positive for another, and that is the widest of several such stretches. But to count as hyperbolic it has to be larger in size than ε₂ in both, and no such range is 0.05 eV wide. Within that stretch it comes nearest at 0.59 eV, where ε is −14 + 17i along b and 15 + 20i at 12° from c."]}, "run_times": {"this_property": ["r²SCAN single point with independent-particle optics (12 atoms, 288 k-points, 144-point k-mesh for the optics, 175 bands, k·p interpolation between the k-points): 46 s on 16 vCPUs (AMD EPYC)."]}}